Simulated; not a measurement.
{"formula": "In6IrSe2S", "space_group": "P1", "property": "electric field gradients and quadrupole couplings", "method": {"name": "r²SCAN+rVV10", "program": "dft", "known_error": "These runs use's own PAW data, which differ from the ground state's."}, "notes": ["The gradients are for atoms at rest. Vzz is the tensor's principal value of largest size. A coupling is the size of eQVzz/h, for the isotope's tabulated quadrupole moment Q (Stone, IAEA, INDC(NDS)-0833, 2021). A site's number counts its element's sites in the structure's order.", "Spin–orbit coupling is left out, which can move the gradients at and beside In and Ir. In our tests it moved some heavy elements' by next to nothing, and Bi's in Bi₂Se₃ by over half."], "structure": {"cell": {"a": 6.523, "b": 6.718, "c": 7.657, "alpha": 104.98, "beta": 98.49, "gamma": 118.76}, "sites": [["In", "1a", 0, 0, 0], ["In", "1a", 0.0076, 0.3456, 0.4286], ["In", "1a", 0.3634, 0.9769, 0.3248], ["In", "1a", 0.4192, 0.4727, 0.9229], ["In", "1a", 0.4986, 0.0811, 0.9335], ["In", "1a", 0.7602, 0.7935, 0.4397], ["Ir", "1a", 0.6638, 0.9243, 0.1609], ["Se", "1a", 0.4711, 0.4316, 0.5488], ["Se", "1a", 0.9083, 0.2299, 0.7506], ["S", "1a", 0.1595, 0.796, 0.5649]], "relaxed_in": "r²SCAN+rVV10", "starting_structure": "a calculated one from the Alexandria database"}, "values": {"sites": {"In1": {"Vzz_1e21_V_per_m2": -26.1, "asymmetry": 0.73, "isotope": "115In", "quadrupole_coupling_size_MHz": 487, "highest_NQR_line_MHz": 77.6}, "In2": {"Vzz_1e21_V_per_m2": -21.8, "asymmetry": 0.41, "isotope": "115In", "quadrupole_coupling_size_MHz": 407, "highest_NQR_line_MHz": 66.8}, "In3": {"Vzz_1e21_V_per_m2": -18.1, "asymmetry": 0.65, "isotope": "115In", "quadrupole_coupling_size_MHz": 338, "highest_NQR_line_MHz": 54.4}, "In4": {"Vzz_1e21_V_per_m2": -23.6, "asymmetry": 0.45, "isotope": "115In", "quadrupole_coupling_size_MHz": 440, "highest_NQR_line_MHz": 72.2}, "In5": {"Vzz_1e21_V_per_m2": -31.0, "asymmetry": 0.07, "isotope": "115In", "quadrupole_coupling_size_MHz": 579, "highest_NQR_line_MHz": 96.5}, "In6": {"Vzz_1e21_V_per_m2": -18.7, "asymmetry": 0.32, "isotope": "115In", "quadrupole_coupling_size_MHz": 350, "highest_NQR_line_MHz": 57.8}, "Ir": {"Vzz_1e21_V_per_m2": 13.4, "asymmetry": 0.59, "Vzz_axis": "at 14° to its shortest bond (to In)", "isotope": "191Ir", "quadrupole_coupling_size_MHz": 265, "highest_NQR_line_MHz": 140}, "Se1": {"Vzz_1e21_V_per_m2": 7.8, "asymmetry": 0.77}, "Se2": {"Vzz_1e21_V_per_m2": -4.83, "asymmetry": 0.12}, "S": {"Vzz_1e21_V_per_m2": -1.75, "asymmetry": 0.27, "isotope": "33S", "quadrupole_coupling_size_MHz": 2.94, "highest_NQR_line_MHz": 1.49}}}, "ground_state": {"method": "r²SCAN+rVV10", "program": "dft", "energy_above_hull_meV_per_atom": 126, "magnetic_order": "none"}, "notes_on_the_results": {"notes": ["By Löwdin's projections in the DFT code, Ir's d orbitals hold 8.27 electrons, and dxy + dx²−y² − (dxz + dyz)/2 − dz² is −0.04, with z along the axis of Vzz. These counts move charge from anions to cations, so they compare only between sites with like neighbours, and to about 0.03 electron. A positive imbalance makes Vzz more positive, but uneven p orbitals, which aren't counted, often outweigh it.", "The gradient at Ir is less sure than the known error says.", "At In1, In2, In3, In4, In5, In6, Se1, Se2 and S, a coarser mesh of k-points may change the gradient by up to a quarter, or by 0.04 × 10²¹ V/m² where it is small."]}, "run_times": {"this_property": ["r²SCAN+rVV10 single point with electric field gradients (10 atoms, 1,560 k-points): 82 s on 16 vCPUs (Intel Xeon).", "r²SCAN+rVV10 single point with electric field gradients on a coarser k-mesh as a check (10 atoms, 800 k-points): 1.9 min on 16 vCPUs (Intel Xeon).", "r²SCAN+rVV10 single point (10 atoms, 384 k-points): 60 s on 16 vCPUs (AMD EPYC).", "Together these used 68 vCPU-minutes."]}}